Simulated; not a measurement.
{"formula": "BaAg2Pa2S7", "space_group": "I4/mmm", "property": "effective masses", "method": {"name": "r²SCAN+rVV10 without spin–orbit coupling or phonons, as the bare bands' conductivity masses, averaged over each edge's carriers at 300 K", "program": "The DFT code and BoltzTraP2 26.3.1"}, "notes": ["A carrier's mass is the harmonic mean over directions.", "The distance to the next band is the least at one k-point, among the states within 0.1 eV of the edge.", "In reality an actinide's 5f bands are much changed by spin–orbit coupling and by correlation, which are left out, so the figures for any edge that is made of them are only a rough guide.", "Coordinates of k are in the reciprocal axes of the conventional cell.", "The remaining notes are on the crystal's structure and ground state.", "Few compounds of Pa have been made, so a missing competing phase is likelier than usual.", "The ground state's two gaps alone don't show whether spin–orbit coupling has inverted the bands.", "r²SCAN+rVV10 puts Cu's and Ag's filled d levels too high, so such a compound's gap is typically 0.6 to 1.1 eV too narrow, and can close.", "With spin–orbit coupling a gap in r²SCAN+rVV10 is usually too narrow, unless the bands are inverted, so it needn't be nearer the real one than the gap without."], "caution": "Some of these results are doubtful; see the notes after them.", "structure": {"cell": {"a": 5.298, "c": 20.449}, "sites": [["Ag", "4d", 0, 0.5, 0.25], ["Ba", "2a", 0, 0, 0], ["Pa", "4e", 0, 0, 0.3718], ["S", "2b", 0, 0, 0.5], ["S", "4e", 0, 0, 0.2481], ["S", "8g", 0, 0.5, 0.1105]], "relaxed_in": "r²SCAN+rVV10", "starting_structure": "a calculated one from the Alexandria database"}, "values": {"electron_mass_mₑ": 6.5, "electron_masses_by_direction_mₑ": {"in the ab plane": 4.8, "along c": 20}, "electron_density_of_states_mass_mₑ": 8.4, "effective_density_of_conduction_states_at_300_K_per_cm3": 6.1e+20, "conduction_bottom_at": "zone-boundary point k = (0, 0, 1)", "distance_to_the_next_conduction_band_eV": 0.0, "hole_mass_mₑ": 0.58, "hole_masses_by_direction_mₑ": {"in the ab plane": 0.4, "along c": 8.1}, "hole_density_of_states_mass_mₑ": 1.4, "effective_density_of_valence_states_at_300_K_per_cm3": 4.2e+19, "valence_top_at": "zone-boundary point k = (0.5, 0.5, 0)", "distance_to_the_next_valence_band_eV": 0.0}, "ground_state": {"method": "r²SCAN+rVV10", "program": "dft", "energy_above_hull_meV_per_atom": 14, "magnetic_order": "none"}, "notes_on_the_results": {"notes": ["The gap of these bands, 0.46 eV, is well under HSE06's with spin–orbit coupling, 0.84, so their edges may be other states than the real ones, or have other shapes.", "The remaining notes are on the crystal's structure and ground state.", "The crystal's relaxation began in space group Immm with 12 atoms in the primitive cell, and ended within 0.03 Å of the higher symmetry of space group I4/mmm."], "on_the_method": {"known_error": "We have no test on bands as narrow as its electrons', whose masses depend strongly on the functional, and whose real carriers often hop as small polarons."}}, "run_times": {"this_property": ["r²SCAN+rVV10 single point with band energies (12 atoms, 72 k-points, bands at 30 k-points): 29 s on 4 vCPUs (Intel Xeon).", "r²SCAN+rVV10 single point with band energies, 5 runs (12 atoms, 72 k-points): from 6 s (bands at 117 k-points) to 24 s (bands at 320 k-points) on 16 vCPUs, summing to 73 s.", "BoltzTraP2, band interpolation and Boltzmann transport (12 atoms, 11 bands, 415 irreducible k-points): 12 s on 4 vCPUs (AMD EPYC).", "Together these used 22 vCPU-minutes."]}}